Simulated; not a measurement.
{"formula": "CaMnCuAs2", "space_group": "I-4m2", "property": "relaxed structure and formation energy", "method": {"name": "r²SCAN", "program": "dft", "known_error": "On magnetic metals in our tests, it missed measured formation enthalpies by 0.08 eV per atom and volumes by 2% on average. Its competing phases and elements may have used any of our builds. Put on one zero, their energies agreed within 0.13 meV per atom in nine of ten, but about one magnetic run in fifty ended in another state."}, "notes": ["The hull is built from a list of measured and predicted phases of these elements, in the same method. Most of those were relaxed by a learned potential and then loosely by DFT, which in a few left the potential's cell as it was.", "In our tests the cohesive energies of 22 transition metals missed by 0.4 eV per atom on average, and a compound carries its elements' errors in proportion.", "The states at the Fermi level are averaged over about 0.1 eV.", "Our list of phases has no other structure of this formula, so none was compared.", "r²SCAN can give a metal moments that are too large, or that the real one lacks, and can choose the wrong order."], "values": {"formation_energy_eV_per_atom": -0.69, "energy_above_hull_meV_per_atom": 62, "cohesive_energy_eV_per_atom": 3.68, "band_gap_eV": 0.0, "states_at_fermi_level_per_eV_per_atom": 0.21, "unenhanced_sommerfeld_coefficient_mJ_per_K2_per_mol_of_atoms": 0.49, "density_g_per_cm3": 5.33, "volume_Å3_per_atom": 19.21, "magnetic_order": "ferromagnetic", "kind_of_order_is_decided_in_this_method": true, "net_moment_μB_per_formula_unit": 4.0, "dimensions_of_bonding": 3, "is_polar": false, "nearest_neighbours_Å": {"Cu–As": 2.48, "Mn–As": 2.48, "Ca–As": 3.21}, "neighbours": {"Ca": "8 As at 3.21 Å [distorted CaAs₈ cube]", "Mn": "4 As at 2.48 Å and 4 Cu at 2.81 Å [MnAs₄ tetrahedron]", "Cu": "4 As at 2.48 Å and 4 Mn at 2.81 Å [CuAs₄ tetrahedron]", "As": "2 Mn at 2.48 Å, 2 Cu at 2.48 Å and 4 Ca at 3.21 Å"}, "shortest_distances_of_other_pairs_Å": {"Ca–Mn": 3.64, "Ca–Cu": 3.64, "Ca–Ca": 3.97, "Mn–Mn": 3.97, "Cu–Cu": 3.97}, "lowest_mixture_of_other_formulas": [{"formula": "CaMn2As2", "space_group": "P-3m1", "share_of_atoms": 0.5, "formation_energy_eV_per_atom": -0.918, "structure_is_from": "the Materials Project"}, {"formula": "Ca2Cu3As4", "space_group": "C222", "share_of_atoms": 0.36, "formation_energy_eV_per_atom": -0.649, "structure_is_from": "our own calculations"}, {"formula": "CaCu4As2", "space_group": "P4_2/mnm", "share_of_atoms": 0.14, "formation_energy_eV_per_atom": -0.422, "structure_is_by_analogy": true}], "energy_above_that_mixture_meV_per_atom": 62}, "structure": {"cell": {"a": 3.969, "c": 12.193}, "sites": [["Ca", "2a", 0, 0, 0], ["Mn", "2c", 0, 0.5, 0.25], ["Cu", "2d", 0, 0.5, 0.75], ["As", "4e", 0, 0, 0.3723]], "relaxed_in": "r²SCAN", "before_relaxation": {"source": "a guess, made by putting other elements into a known structure and scaling its cell", "space_group": "I-4m2", "cell": {"a": 3.921, "c": 11.956}, "sites": [["Ca", "2a", 0, 0, 0], ["Mn", "2c", 0, 0.5, 0.25], ["Cu", "2d", 0, 0.5, 0.75], ["As", "4e", 0, 0, 0.3578]]}}, "notes_on_the_results": {"notes": ["DFT reaches this structure both by itself and after a learned potential has taken the relaxation's first steps. No distortion of lower symmetry was looked for, except any that an order of spins or orbitals brings, so the crystal may be unstable against one.", "Through its 8 As, Ca shares faces with 4 Ca, edges with 4 Ca, 4 Mn and 4 Cu, and corners with 8 Mn and 8 Cu. Through its 4 As, Mn shares edges with 4 Ca and 4 Cu, and corners with 8 Ca and 4 Mn (Mn–As–Mn 106°). Through its 4 As, Cu shares edges with 4 Ca and 4 Mn, and corners with 8 Ca and 4 Cu (Cu–As–Cu 106°).", "The formation energy is relative to fcc Ca, antiferromagnetic δ-Mn (lower in r²SCAN than its usual form), fcc Cu and black As (not its usual form)."]}, "run_times": {"relaxation_and_ground_state": ["The learned potential PET-OMat, first guess at the structure, which DFT may not use (5 atoms): 12 s on 4 vCPUs (AMD EPYC).", "r²SCAN single point, 7 runs (spin-polarised): from 7 s (5 atoms, 100 k-points) to 41 s (10 atoms, 256 k-points, light settings) on 4 vCPUs (AMD EPYC), summing to 2.4 min.", "r²SCAN single point, 3 runs (spin-polarised): from 18 s (10 atoms, 540 k-points) to 46 s (20 atoms, 144 k-points, light settings) on 16 vCPUs (AMD EPYC), summing to 83 s.", "r²SCAN relaxation, 2 runs (5 atoms, spin-polarised, 5 steps): 12 s (147 k-points) and 25 s (400 k-points) on 4 vCPUs (AMD EPYC).", "r²SCAN relaxation (10 atoms, 225 k-points, spin-polarised, 7 steps): 33 s on 16 vCPUs (AMD EPYC).", "r²SCAN single point with band energies (5 atoms, 972 k-points, bands at 210 k-points, spin-polarised): 21 s on 16 vCPUs (AMD EPYC).", "r²SCAN single point with band energies, 2 runs (5 atoms, 972 k-points, spin-polarised): 26 s (bands at 26 k-points) and 29 s (bands at 44 k-points) on 4 vCPUs (AMD EPYC).", "Together these used 53 vCPU-minutes."]}}